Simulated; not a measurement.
{"property": "core-level binding energies and their shifts (XPS)", "surface": "bare Ru(0001)", "species": "What this step leaves on the surface.", "step": "Dissociative adsorption, on bare Ru(0001): N₂H₄ dissociates at a bond to H", "equation": "N₂H₄ → NHNH₂* + H*", "notation": "A star marks what is bound to the surface.", "molecules": ["N₂H₄, hydrazine"], "structure_from": "r²SCAN+rVV10 in our DFT code relaxed it, after a search with a learned potential. In that functional the step's energy is -2.69 eV, where a negative one is downhill. That doesn't show that the step occurs, and the product may have lower forms.", "series": ["Core levels after a step on several surfaces: N₂H₄ dissociates at a bond to H, changing the surface", "Core levels after a step on bare Ru(0001): HY dissociates at a bond to H, changing the molecule HY"], "slab": "The slab was cut from the bulk crystal, with 4 atomic layers. The lowest 2 are held at the bulk's places. Here its cell has 64 Ru, 2 N and 4 H in all, on 1.01 nm², which makes 0.99 of the added species per nm².", "definition": "A binding energy is the energy that takes one electron out of that atom's core shell, with the other electrons relaxed and the nuclei held, as in the main line of an X-ray photoelectron spectrum (XPS). It counts from the Fermi level. For a shift from a gas, the clean face's work function is added. A shift is this line less the other, so that a positive one is a higher binding energy. Its initial-state part is the change in the depth of the shell's Kohn–Sham level without a hole, and its final-state part is the rest, which is negative where the hole is better screened. Satellites, multiplets and vibrations are left out.", "method": "Plane-wave PAW DFT in VASP 6.6.1, in r²SCAN, RPBE and PBEsol, all on that one structure, with a cutoff of 450 eV, real-space projectors, Gaussian smearing of 0.15 eV, a shifted 3×3 mesh, and the Coulomb kernel cut off across the vacuum. The PAW files are Ru, N_GW and H. Each energy is the difference of two self-consistent total energies, with and without the hole (ΔSCF). The hole is spherical and has no spin, and the rest of the core is frozen. The runs have no spin. The electron goes to the Fermi level. Our own classical correction, for a charge and its mirror image with the calculated dipole, takes out the repulsion of the hole's periodic images. Charges are Bader's, from critic2, and count the hole's own. They're only a rough guide to a shift, since a hole makes its atom's basin swell, and the border between two atoms of one element moves easily. So a species' gain of Bader electrons overstates what the hole draws from the slab, most of all where its atom is bonded to the surface. A bond here is a distance within about 0.4 Å of the sum of two covalent radii.", "scale": "The calculation gives only differences, so each functional is made to match one measured line of each element, which no shift depends on: N 1s at 405.52 eV in NH3 gas (as given by Jana and Herbert, 2023); Ru 3d5/2 at 280 eV from the Fermi level in ruthenium (as given by the X-Ray Data Booklet).", "known_errors": "Our lab check was on faces of metals, clean and with atoms or small molecules. r²SCAN missed 19 measured shifts of the substrate's own top atoms by 0.07 eV on average, or 20% of their mean size (RPBE by 0.06 eV and PBEsol by 0.06 eV), and by 0.1 at most, and had the right sign in 15 of the 15 of 0.2 eV or more. It missed 34 binding energies by 0.20 eV on average, or 0.05% (RPBE by 0.26 eV and PBEsol by 0.27 eV), and by 0.7 at most. In a change of those from one species or surface to another it missed by 0.29 eV, or 23% of the changes' mean size. That met our own marks. On the molecules by which we chose the PAW files, r²SCAN's shifts differed on average from those of all-electron PySCF, whose whole core relaxes, by 0.04 eV for N (1%; 8 molecules; 0.02 eV in the final-state part alone) and 0.34 eV for Ru (5%; 3 molecules; 0.07 eV in the final-state part alone). In tests on Al, Cu or Ru, a line moved by 0.02 eV on average and 0.07 at most with the holes twice as far apart, at the same coverage (6 holes, in PBEsol); by 0.01 eV on average and 0.02 at most with a finer k-mesh (6 holes, in PBEsol); by 0.04 eV on average and 0.14 at most with a cutoff of 600 eV and exact projectors (6 holes, in r²SCAN). At the top of a tall species the holes' distance moved one by 0.11 eV. No thicker slab of a metal was tested. No shift of a surface species from a free molecule was checked against measurements, and such a one also has the error of the face's vacuum level. The lines are for this coverage, and include the field of the species in the other cells. In three PBEsol tests outside metals, a quarter of the coverage moved a line by 0.14 to 0.37 eV, or 14 to 27% of the species' change to the vacuum level. A line also depends on its structure: bonds 0.02 Å shorter moved one molecule's Hf 4f by 0.22 eV.", "substrate": {"about": "Its own lines are of a hole in a supercell of 96 atoms of the bulk crystal, at the slab's calculated lattice. The scales' crystals have lattices of their own, so even a pure metal's line can differ a little from the one that sets its scale.", "binding_energy_eV": {"Ru 3d5/2": {"r²SCAN": 279.99, "RPBE": 280.0, "PBEsol": 279.99}}, "clean_face's_work_function_eV": {"r²SCAN": 5.05, "RPBE": 4.87, "PBEsol": 5.17}, "work_function_with_the_species_in_r²SCAN_eV": 4.05}, "lines": [{"line": "N 1s", "atom": "N1", "which_is": "N in H3N2, bonded to H and N, and to 2 Ru of the surface", "atoms_like_it_with_itself": 1, "bond_lengths_ang": {"H": [1.02], "N": [1.45], "surface Ru": [2.11, 2.11]}, "height_over_the_clean_face's_outermost_heavy_atom_ang": 1.7, "binding_energy_eV": {"r²SCAN": 399.22, "RPBE": 399.27, "PBEsol": 399.41}, "shifts": [{"from": "free N2H4's N bonded to 2 H and N", "eV": {"r²SCAN": -1.69, "RPBE": -1.79, "PBEsol": -1.42}, "initial-state_part_in_r²SCAN_eV": 2.61, "final-state_part_in_r²SCAN_eV": -4.3}], "in_r²SCAN": {"bader_charge_without_and_with_the_hole_e": [-0.76, -0.84], "species'_gain_of_bader_electrons_with_the_hole": 0.67, "correction_for_the_hole's_images_already_included_eV": -0.01}}, {"line": "N 1s", "atom": "N2", "which_is": "N in H3N2, bonded to 2 H and N, and to Ru of the surface", "atoms_like_it_with_itself": 1, "bond_lengths_ang": {"H": [1.02, 1.02], "N": [1.45], "surface Ru": [2.17]}, "height_over_the_clean_face's_outermost_heavy_atom_ang": 2.1, "binding_energy_eV": {"r²SCAN": 400.46, "RPBE": 400.47, "PBEsol": 400.51}, "shifts": [{"from": "free N2H4's N bonded to 2 H and N", "eV": {"r²SCAN": -0.45, "RPBE": -0.59, "PBEsol": -0.32}, "initial-state_part_in_r²SCAN_eV": 3.26, "final-state_part_in_r²SCAN_eV": -3.71}], "in_r²SCAN": {"bader_charge_without_and_with_the_hole_e": [-0.81, -0.98], "species'_gain_of_bader_electrons_with_the_hole": 0.63, "correction_for_the_hole's_images_already_included_eV": -0.01}}, {"line": "Ru 3d5/2", "atom": "Ru3", "which_is": "surface Ru bonded to 9 Ru, and to N of the species", "atoms_like_it_with_itself": 3, "bond_lengths_ang": {"Ru": "2.60 to 2.76", "species N": [2.11]}, "height_over_the_clean_face's_outermost_heavy_atom_ang": 0.0, "binding_energy_eV": {"r²SCAN": 279.82, "RPBE": 279.83, "PBEsol": 279.84}, "shifts": [{"from": "the substrate's own line", "eV": {"r²SCAN": -0.18, "RPBE": -0.17, "PBEsol": -0.15}, "initial-state_part_in_r²SCAN_eV": -0.12, "final-state_part_in_r²SCAN_eV": -0.06}], "in_r²SCAN": {"bader_charge_without_and_with_the_hole_e": [0.13, -0.16], "range_of_the_like_atoms'_initial-state_shifts_from_this_one_eV": [-0.06, 0.01], "correction_for_the_hole's_images_already_included_eV": 0.0}}, {"line": "Ru 3d5/2", "atom": "Ru4", "which_is": "surface Ru bonded to H and 9 Ru", "atoms_like_it_with_itself": 3, "bond_lengths_ang": {"H": [1.91], "Ru": "2.59 to 2.73"}, "height_over_the_clean_face's_outermost_heavy_atom_ang": 0.0, "binding_energy_eV": {"r²SCAN": 279.69, "RPBE": 279.69, "PBEsol": 279.7}, "shifts": [{"from": "the substrate's own line", "eV": {"r²SCAN": -0.3, "RPBE": -0.3, "PBEsol": -0.29}, "initial-state_part_in_r²SCAN_eV": -0.23, "final-state_part_in_r²SCAN_eV": -0.07}], "in_r²SCAN": {"bader_charge_without_and_with_the_hole_e": [0.01, -0.27], "range_of_the_like_atoms'_initial-state_shifts_from_this_one_eV": [-0.06, 0.01], "correction_for_the_hole's_images_already_included_eV": 0.0}}], "agreement_of_the_functionals": {"shifts_whose_sign_they_agree_on": 4, "shifts_whose_sign_they_disagree_on": 0, "their_mean_span": "0.17 eV, or 26% of the shifts' mean size"}, "clean_face's_top_atoms'_binding_energies_in_r²SCAN_eV": ["Ru bonded to 9 Ru, 0.0 Å deep: 279.65", "Ru bonded to 12 Ru, 2.0 Å deep: 280.16"], "structure": {"about": "In Å, with z along the outward normal. The atoms with lines are numbered, and the rest of the species and the slab's nearest atoms follow.", "cell_ang": [[10.788, 0.0, 0.0], [-5.394, 9.343, 0.0], [0.0, 0.0, 19.0]], "atoms": ["N1 0.00 0.00 0.00", "N2 -1.22 -0.69 0.37", "Ru3 -0.45 1.26 -1.64", "Ru4 -1.81 3.62 -1.66", "H 0.53 0.30 0.82", "H -1.84 -0.07 0.90", "H -1.01 -1.53 0.91", "H -3.18 2.82 -0.59", "Ru 0.86 -1.03 -1.63", "Ru -1.86 -1.07 -1.66", "Ru -1.83 2.06 -3.73", "Ru -3.18 4.39 -3.72", "Ru -0.48 4.39 -3.74", "Ru 0.86 2.06 -3.73", "Ru -0.48 -0.28 -3.75", "Ru -0.48 5.95 -1.67", "Ru 0.87 3.62 -1.68", "Ru 2.26 1.30 -1.70", "Ru -3.18 5.97 -1.68", "Ru -3.21 1.28 -1.67", "Ru -4.54 3.63 -1.66", "Ru -5.87 5.91 -1.69"]}, "run_times": ["the ground state of a slab in VASP, in PBEsol and then RPBE and then r²SCAN (70 atoms): 802 s on 16 vCPUs (Intel Xeon).", "a core hole of a slab in VASP, in PBEsol and then RPBE and then r²SCAN, 4 runs (70 atoms): 1,288 to 1,625 s each on 16 vCPUs (AMD EPYC, Intel Xeon)."]}